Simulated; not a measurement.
{"formula": "NaCl", "space_group": "Fm-3m", "property": "the optical frequencies, with the atoms that move in each", "method": {"name": "lattice dynamics at Γ, starting from the crystal as relaxed in vdW-DF3-opt2", "program": "VASP 6.6.1", "run_in": "vdW-DF3-opt2", "as_run": ["VASP calculated the vibrations at Γ from displacements in vdW-DF3-opt2, for the relaxed crystal."], "in_general": "The harmonic frequencies at the zone centre of the primitive cell are calculated in the ground state's own method and magnetic order, for a metal or an insulator. They leave out the longitudinal shift, anharmonicity and the rest of the zone, so they can't show that a crystal is stable. Against 15 or more crystals' measurements, r²SCAN's and HSE06's highest frequency was typically 2 or 3% off, more if soft. Our DFT code gives the force constants, or VASP the forces on displaced atoms, from which our own scripts take them. The scripts impose the crystal's symmetry and the acoustic sum rule, and find the modes."}, "notes": ["VASP calculated the vibrations at Γ from displacements in vdW-DF3-opt2, for the relaxed crystal."], "structure": {"cell": {"a": 5.592}, "sites": [["Na", "4a", 0, 0, 0], ["Cl", "4b", 0.5, 0.5, 0.5]], "relaxed_in": "vdW-DF3-opt2", "starting_structure": "a measured one from the Crystallography Open Database"}, "values": {"lowest_optical_vibration_at_Γ_in_cm⁻¹": 175, "highest_vibration_at_Γ_without_the_longitudinal_shift_in_cm⁻¹": 175}, "notes_on_the_results": {"notes": ["Optical vibrations at Γ in cm⁻¹: 175 (×3). Its kinetic energy is 61% Na and 39% Cl. In a polar crystal these are the transverse frequencies.", "Each element's frequency in cm⁻¹, if one of its atoms moved in every primitive cell, all in step, with the other atoms held, as a root mean square over sites and directions: Na 137 and Cl 110. That leaves out the forces between an atom and its own copies, the nearest 4.0 Å away, so an atom that moved alone could be far faster. The root mean square of all the frequencies at Γ, with the three acoustic ones as zero, is 124 cm⁻¹."]}, "run_times": {"this_calculation": ["VASP, vdW-DF3-opt2 forces in one displaced cell for Γ phonons, 2 runs (2 atoms, 6×6×6 k-mesh): 13 to 14 s each on 16 vCPUs."]}}